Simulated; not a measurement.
{"subject": "Diffusion of one Cr adatom on monolayer 1T-PtS₂", "series": ["Adatoms on monolayer 1T-PtS₂, in which the adatom changes", "Cr adatoms on free-standing monolayers, in which the monolayer changes"], "substrate": "The cell has Pt₁₆S₃₂ and one adatom, in 14.09 × 14.09 Å at 60°, and is 18.0 Å high. The sheet is free-standing, with no atom held, and its unstrained r²SCAN+rVV10 lattice constant is 3.523 Å. The clean slab was relaxed in each semilocal method, also from one random shake, which found nothing lower by over 0.02 eV.", "method": {"r²SCAN+rVV10": "Plane-wave PAW in the DFT code, with a cutoff of 570 eV (the middle of a smooth one), 2 × 2 k-points centred on Γ, Gaussian smearing of 0.01 eV extrapolated to zero, and a dipole correction. Spin is collinear, with a free moment. Each site and saddle is converged to 0.03 eV/Å on DFT's own forces, and each saddle's DFT curvature along its path is negative or nearly zero, unless a doubt says otherwise. Forces had an SCF tolerance of 1e-6 eV an atom, which is looser than the default. Each energy had the default, and the program's search for lower electronic states.", "rev-vdW-DF2": "Converged in the same way at its own lattice constant (+0.8%), with a cutoff of 420 eV. Its points began at r²SCAN+rVV10's, and it had no search of its own for other sites or paths.", "PBEsol": "Converged in the same way at its own lattice constant (+0.3%), with a cutoff of 420 eV. Its points began at r²SCAN+rVV10's, and it had no search of its own for other sites or paths.", "HSE06+D3(BJ)": "Single points on r²SCAN+rVV10's structures, at 420 eV, with the search for lower electronic states. D3 has its published weights, under which its coefficients can jump along a path, so the barriers are HSE06's without it. Only each route's highest saddle was repeated.", "search": "The learned potential PET-OMat-S v1.0.0, corrected to this case's 18 r²SCAN+rVV10 points, proposed the structures. From 8 unlike places it found 2 sites and traced 2 paths between sites. Exchange with the surface's atoms isn't covered. Every energy here is DFT's, but which sites a saddle joins, and the stability of each point in other directions, rest on that corrected potential.", "left_out": "The energies have no zero-point or thermal part, and no spin–orbit coupling. The cell is neutral, and the surface has no defects but those named."}, "known_errors": ["Against 87 measured barriers on flat faces, mostly of metals, r²SCAN+rVV10's median error is 26% (0.08 eV), more often too high than too low, which misses our mark of 20%. Between cases that share an adatom or a substrate and differ by over 0.1 eV, it has the right order in 169 of 186 pairs, with a mean error of 47% of the mean difference. The measurements have errors too, and those of different laboratories sometimes differ severalfold. Only 9 of them aren't on metals (Ge(001), Si(001), TiO2(110), graphene), and there the median error is 31% (0.09 eV), or 26% in PBEsol.", "Against 26 measured adsorption energies of metal atoms, nearly all on metals, r²SCAN+rVV10's median error is 26% (0.53 eV; always guessing the measured median gives 15%), and it binds too strongly in 21. That misses our mark of 10%.", "A harder search from other starts, begun on another potential, was made for 10 random cases of this sort. It changed 1 of 8 barriers by over 0.03 eV (+0.03 eV), and 1 more had a value in only one of the searches. Rearranged structures are only met by chance, and it met one over 0.1 eV below the usual search's lowest in none of those cases. In one its lowest site was 0.4 eV (15%) higher.", "In 5 random cases on sheets, a wider cell changed barriers by a mean of 0.01 eV (2% of their mean size) and at most 0.02 eV, and adsorption energies by a mean of 0.03 eV (1% of their mean size) and at most 0.08 eV. In 1 case the larger cell gave no barrier."], "meanings": "An adsorption energy is from the clean slab and the free atom, and is negative where the atom binds. A barrier for hopping is the highest saddle on the lowest route that was found from the adatom's lowest site to a copy of it, less that site's energy. A structure counts as rearranged, and not as a site, if an atom of the slab has left its place, or if the adatom lies over 2 Å below where it would touch the slab from above (by covalent radii).", "energies_eV": {"barrier for hopping, in the easiest direction": {"r²SCAN+rVV10": 0.267, "HSE06": 0.188}, "adsorption energy": {"r²SCAN+rVV10": -1.912, "HSE06+D3(BJ)": -1.798}}, "agreement_between_methods": ["The barrier for hopping spans 0.079 eV among these 4 methods, or 34% of their mean size.", "The adsorption energy spans 0.272 eV among these 4 methods, or 14% of their mean size.", "They agree on the sign of each energy that more than one of them gives."], "rates_per_second": {"about": "At 25, 100, 250 and 400 °C, for crossing one copy of that saddle from the site that its barrier counts from, by transition-state theory with no tunnelling or recrossing. Every method takes r²SCAN+rVV10's prefactors, which treat the adatom alone, on a held slab, as a quantum harmonic oscillator. The prefactors haven't been checked against measurements, and an error of 0.1 eV in a barrier changes a rate 49-fold at 25 °C and 5.6-fold at 400 °C.", "hopping, in the easiest direction": {"prefactor": "3.1e12, 3.1e12, 3.1e12, 3.1e12 (from vibrations of 4.1, 4.2 and 4.2 THz at the site, and 4.7 and 5.0 THz across the saddle)", "r²SCAN+rVV10": "9.7e7, 7.8e8, 8.4e9, 3.1e10", "rev-vdW-DF2": "6.3e8, 3.5e9, 2.4e10, 7.2e10", "PBEsol": "1.1e8, 8.8e8, 9.2e9, 3.4e10", "HSE06": "2.1e9, 9.1e9, 4.8e10, 1.2e11", "fastest_over_slowest": "22, 12, 5.8, 3.9"}}, "routes_in_r²SCAN+rVV10": {"barrier for hopping, in the easiest direction": "Routes of this height span the whole plane. On the corrected potential one of them has 1 move, of 3.5 Å, and advances by (-3.5, 0.0) Å."}, "sites_and_saddles_in_r²SCAN+rVV10": {"lowest site": {"place": "the site above a chalcogen of the lower plane", "nearest_neighbours_A": "3 S at 2.40", "height_over_the_clean_slab's_outermost_atom_A": 1.4, "most_displaced_atom_of_the_slab": "S, by 0.12 Å", "adatom's_Bader_charge_e": 0.92, "adatom's_Hirshfeld_moment_muB": 4.33, "cell's_moment_muB": 6.0, "highest_filled_and_lowest_empty_level_at_the_sampled_k_points_from_the_vacuum_eV": {"r²SCAN+rVV10": [-4.54, -4.29], "HSE06+D3(BJ)": [-4.55, -3.99]}, "atoms_around_the_adatom_A": "Cr 0.00 0.00 0.00; S -1.76 -1.01 -1.28; S 1.76 -1.01 -1.28; S 0.00 2.03 -1.28; Pt -1.77 1.02 -2.58; Pt 0.00 -2.04 -2.58; Pt 1.77 1.02 -2.58; S 0.00 0.00 -3.82"}, "saddle of the hop": {"energy_over_the_lowest_site_eV": 0.267, "place": "0.9 Å from the site above Pt", "nearest_neighbours_A": "2 S at 2.36, 1 Pt at 2.99", "height_over_the_clean_slab's_outermost_atom_A": 1.63, "most_displaced_atom_of_the_slab": "S, by 0.09 Å", "adatom's_Bader_charge_e": 0.81, "adatom's_Hirshfeld_moment_muB": 4.59, "cell's_moment_muB": 6.0, "highest_filled_and_lowest_empty_level_at_the_sampled_k_points_from_the_vacuum_eV": {"r²SCAN+rVV10": [-4.38, -4.24], "HSE06+D3(BJ)": [-4.29, -3.91]}, "adatom's_rough_share_of_the_motion_along_the_path": 0.95, "atoms_around_the_adatom_A": "Cr 0.00 0.00 0.00; S -1.01 1.47 -1.55; S 0.76 -1.61 -1.55; Pt 0.78 0.45 -2.85; S 2.54 1.46 -1.60; S -2.75 -1.59 -1.58; Pt -2.76 0.44 -2.84; Pt -1.00 -2.61 -2.84"}}, "clean_surface": {"band_edges_on_a_Γ_centred_3x3_mesh_from_the_vacuum_eV": {"r²SCAN+rVV10": [-6.68, -4.6], "HSE06+D3(BJ)": [-7.04, -4.33]}, "the_same_at_the_k_points_of_the_adatom's_runs,_which_can_miss_the_edges": {"r²SCAN+rVV10": [-6.68, -4.6], "HSE06+D3(BJ)": [-7.08, -4.33]}}, "free_atom": {"moment_muB": {"r²SCAN+rVV10": 6.0, "rev-vdW-DF2": 6.0, "PBEsol": 6.0, "HSE06+D3(BJ)": 6.0}}, "run_times": ["r²SCAN+rVV10 scan of a sheet's lattice constant in the DFT code (3 atoms): 19 s on 8 vCPUs (AMD EPYC).", "r²SCAN+rVV10 relaxation of a clean slab (48 atoms): 124 s on 16 vCPUs (AMD EPYC).", "search for sites and paths on the learned potential PET-OMat-S v1.0.0 (49 atoms): 29 s on 8 vCPUs (Intel Xeon).", "r²SCAN+rVV10 single points that steer the search in the DFT code, 3 runs (49 atoms): 15 to 26 s each on one H100.", "search for sites and paths on the learned potential PET-OMat-S v1.0.0, corrected to the DFT points so far, 2 runs (49 atoms): 279 to 388 s each on 8 vCPUs (AMD EPYC, Intel Xeon).", "r²SCAN+rVV10 points that settle a minimum, and its search for lower states, in the DFT code (49 atoms): 48 s on one H100.", "r²SCAN+rVV10 points that settle a saddle, and its search for lower states, in the DFT code (49 atoms): 80 s on one H100.", "r²SCAN+rVV10 single point of a clean slab, with the search for lower states, in the DFT code (48 atoms): 245 s on 16 vCPUs (AMD EPYC 9755).", "r²SCAN+rVV10 states of a free atom in the DFT code (1 atoms): 37 s on 8 vCPUs (AMD EPYC).", "r²SCAN+rVV10 single point of a clean slab, for its band edges, in the DFT code (48 atoms): 8 s on one H100.", "r²SCAN+rVV10 single points for the adatom's vibrations in the DFT code, 2 runs (49 atoms): 30 to 31 s each on one H100.", "rev-vdW-DF2 scan of a sheet's lattice constant in the DFT code (3 atoms): 51 s on 8 vCPUs (Intel Xeon).", "rev-vdW-DF2 relaxation of a clean slab, 2 runs (48 atoms): 15 to 245 s each on 16 vCPUs (Intel Xeon).", "rev-vdW-DF2 single point of a clean slab, with the search for lower states, in the DFT code (48 atoms): 75 s on 16 vCPUs (AMD EPYC 9755).", "rev-vdW-DF2 states of a free atom in the DFT code (1 atoms): 19 s on 8 vCPUs (AMD EPYC).", "rev-vdW-DF2 points that settle a minimum, and its search for lower states, in the DFT code (49 atoms): 28 s on one H100.", "rev-vdW-DF2 points that settle a saddle, and its search for lower states, in the DFT code (49 atoms): 41 s on one H100.", "PBEsol scan of a sheet's lattice constant in the DFT code (3 atoms): 34 s on 8 vCPUs (Intel Xeon).", "PBEsol relaxation of a clean slab, 2 runs (48 atoms): 13 to 53 s each on 16 vCPUs (AMD EPYC, Intel Xeon).", "PBEsol single point of a clean slab, with the search for lower states, in the DFT code (48 atoms): 61 s on 16 vCPUs (AMD EPYC 9755).", "PBEsol states of a free atom in the DFT code (1 atoms): 10 s on 8 vCPUs (AMD EPYC).", "PBEsol points that settle a minimum, and its search for lower states, in the DFT code (49 atoms): 30 s on one H100.", "PBEsol points that settle a saddle, and its search for lower states, in the DFT code (49 atoms): 46 s on one H100.", "HSE06+D3(BJ) single point of a clean slab, with the search for lower states, in the DFT code (48 atoms): 33 s on one H100.", "HSE06+D3(BJ) states of a free atom in the DFT code (1 atoms): 38 s on 8 vCPUs (AMD EPYC 9755).", "HSE06+D3(BJ) single point of a clean slab, for its band edges, in the DFT code (48 atoms): 9 s on one H100.", "HSE06+D3(BJ) single points, with the search for lower states, in the DFT code (49 atoms): 73 s on one H100."]}